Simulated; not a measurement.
{"formula": "Zr3Ti3Au2", "space_group": "Pmm2", "property": "plasma frequency and Fermi velocity", "method": {"name": "r²SCAN", "program": "The DFT code and BoltzTraP2 26.3.1", "known_error": "In our tests on 28 metals, its plasma frequencies missed the measured ones by 13% in the median and were mostly too high, most of all in the magnets Fe and FeSn, at 1.7 and 2.6 times the measured."}, "notes": ["BoltzTraP2 interpolated the bands from 283 irreducible k-points. The sums over the Fermi surface are at 300 K, without spin–orbit coupling. The plasma frequency is Drude's, unscreened. All electrons are taken to have one mean free path λ, which isn't calculated. Correlations that make electrons heavier are left out.", "These are the figures of the magnetic order that is given, and can change much with that order."], "caution": "The crystal's structure or ground state is in some doubt; see the notes after the results.", "values": {"plasma_frequency_eV": 2.45, "rms_fermi_velocity_1e5_m_per_s": 2.16, "resistivity_times_mean_free_path_1e-16_ohm_m2": 19.4, "lowest_plasma_frequency_eV": 2.25, "highest_plasma_frequency_eV": 2.62, "resistivity_times_mean_free_path_along_best_axis_1e-16_ohm_m2": 17.5, "resistivity_times_mean_free_path_along_worst_axis_1e-16_ohm_m2": 22.4}, "structure": {"cell": {"a": 5.324, "b": 5.333, "c": 5.302}, "sites": [["Zr", "1a", 0, 0, 0], ["Zr", "2h", 0.5, 0.2523, 0.2662], ["Ti", "1a", 0, 0, 0.5072], ["Ti", "2f", 0.2452, 0.5, 0.7528], ["Au", "1b", 0, 0.5, 0.2581], ["Au", "1c", 0.5, 0, 0.7598]], "relaxed_in": "r²SCAN", "starting_structure": "a calculated one from the Open Quantum Materials Database"}, "ground_state": {"method": "r²SCAN", "program": "dft", "energy_above_hull_meV_per_atom": 46, "magnetic_order": "antiferromagnetic"}, "notes_on_the_results": {"notes": ["The plasma frequency is 2.62 eV along b, 2.46 along a and 2.25 along c, with a root mean square of 2.45. On their own k-mesh, these sums have 0.93 states per eV and atom at the Fermi level.", "The resistivity times λ is 17.5 × 10⁻¹⁶ Ω m² along b, 18.9 along a and 22.4 along c, with a harmonic mean of 19.4.", "The remaining notes are on the crystal's structure and ground state.", "DFT often gives a metal weak moments that the real one lacks, so this one's may not be real."]}, "run_times": {"this_property": ["r²SCAN single point with band energies, 5 runs (16 atoms, 384 k-points, spin-polarised): from 77 s (bands at 47 k-points) to 3.8 min (bands at 320 k-points) on 16 vCPUs (AMD EPYC), summing to 12 min.", "BoltzTraP2, band interpolation and Boltzmann transport, 3 runs (16 atoms): from 4 s (26 bands, 47 irreducible k-points) to 4 s (26 bands, 283 irreducible k-points) on 4 vCPUs (Intel Xeon), summing to 12 s.", "Together these used 3.3 vCPU-hours."]}}